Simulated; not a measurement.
{"formula": "Ta3N5", "space_group": "Cmcm", "property": "point defect", "of": {"defect": "H on N's site", "site": ["N", "8f", 0, 0.047, 0.1188]}, "method": {"name": "DD-RSH-CAM supercell at one k-point, with the atoms relaxed from where r²SCAN left them after a search in PBEsol, and corrected for its size, with r²SCAN's changes of energy in a larger supercell of 160 atoms", "program": "VASP 6.6.1, with our DFT code for the band gap and the permittivities, and pydefect 0.10.1 for the correction", "known_error": "This sort of defect wasn't checked systematically, but donors' levels deeper than 0.1 eV were 0.4 eV from measured ones on average, and anion vacancies' 0.2 eV; those tests had no larger supercell and no relaxation in the hybrid. This method failed a later check on impurities of many sorts, though it would have passed without the cases in Ge. It missed 6 of 24 measured levels, and we allowed at most a fifth. With each missed one put at a band edge, it was off by 19% of the gap on average, and a guess of mid-gap by 28%. That leaves out 82 more, which it hadn't settled or hadn't been run for. Of the 17 in hosts other than Ge it missed 3, and was off by 14%, against that guess's 25%."}, "notes": ["Only the nearest neighbours are listed, so longer bonds may be left out. An element's sites are numbered in the order in which the structure lists them.", "A shallow level's depth isn't the hybrid's own, since the model takes its mass and permittivity from the study in r²SCAN.", "The remaining notes are on the crystal's structure and ground state.", "The gap in r²SCAN is typically 20 to 30% too narrow, by our tests."], "caution": "Some of these results are doubtful; see the notes after them.", "structure": {"cell": {"a": 3.873, "b": 10.26, "c": 10.296}, "sites": [["Ta", "4c", 0, 0.1968, 0.25], ["Ta", "8f", 0, 0.1334, 0.56], ["N", "4c", 0, 0.7631, 0.25], ["N", "8f", 0, 0.047, 0.1188], ["N", "8f", 0, 0.3079, 0.0741]], "relaxed_in": "r²SCAN", "starting_structure": "a measured one from the Crystallography Open Database"}, "values": {"host_band_gap_eV": 2.35, "stable_charges": [2, 1, 0], "further_charges_may_be_stable": true, "transition_levels": [{"charges": "+2/+1", "above_valence_band_eV": 2.34, "below_conduction_band_eV": 0.01, "kind": "shallow donor"}, {"charges": "+1/0", "above_valence_band_eV": 2.35, "below_conduction_band_eV": 0.0, "kind": "shallow donor"}]}, "ground_state": {"method": "r²SCAN", "program": "our DFT code", "energy_above_hull_meV_per_atom": 0, "magnetic_order": "none"}, "notes_on_the_results": {"notes": ["Charges from +2 to 0 were calculated, in a supercell of 80 atoms whose images lie 10.3 Å apart. There, at one mean-value k-point, away from Γ, VASP relaxed 36 defect structures with PBEsol, and then, with r²SCAN, the best at each charge that the defect held. A relaxation stops, often at its first step in the second functional, once it is predicted to gain under 4 meV more in the first or 8 meV in the second, and that gain is counted. One that runs out of steps may have up to 50 meV left. The size correction (after Kumagai and Oba) uses a static permittivity of 33 to 56 by axis. Each of three sites of N had its own search through the charges. The numbers here are for the site N2, on which the defect costs least in r²SCAN, to within 0.05 eV, at a charge of +2.", "VASP then relaxed the perfect cell and two of the defect's structures in DD-RSH-CAM, on the same lattice. The perfect cell's atoms moved by up to 0.01 Å, which gained 0.04 eV, and the defect's structures were given the same moves beforehand. The valence-band top is the perfect cell's highest level, moved by r²SCAN's step from its k-point to the true top. The gap of 2.35 eV is DD-RSH-CAM's by our DFT code on r²SCAN's structure, plus the 0.01 eV by which relaxing widened it at the cell's k-point. These values leave out spin–orbit coupling, which hardly changes the ground state's gap. DD-RSH-CAM's share of exact exchange falls from 100% at short range to 11% at long range, which is the inverse of the crystal's electronic permittivity, and is half way between at 0.3 Å. Where a band edge is made of d levels whose shell isn't full, DD-RSH-CAM's gap can be far too wide: by 1 to 3 eV in the monoxides from MnO to NiO (Liu et al., 2020, J. Phys.: Condens. Matter 32, 015502). In our tests it is 0.7 eV too wide in TiO₂, whose shell is empty, and in LiCoO₂, whose cobalt has no moment, it is 6.5 eV where HSE06 gives 4.2.", "With r²SCAN, VASP also relaxed the states that are stable or nearly so in a larger supercell, of 160 atoms whose images lie 12.9 Å apart, and corrected them likewise. That changed their energies by −0.04 eV at +2. DD-RSH-CAM wasn't run in that cell, and its energies at those charges are given the same changes.", "As the Fermi level rises through the gap, the defect's charge goes from +2 to +1, then 0. (+2/+1) is shallow: no deeper state of its electron was found, and a hydrogen-like model with a calculated band mass of 0.46 free-electron masses binds it by roughly 0.014 eV. (+1/0) is shallow: no deeper state of its electron was found, and a hydrogen-like model with a calculated band mass of 0.46 free-electron masses binds it by under 0.01 eV. No negative state was found to be stable in the gap.", "Counting from the valence-band top, the study from r²SCAN's energies, in HSE06's gap of 2.2 eV, has (+2/+1) shallow, about 0.014 eV from the conduction-band bottom by a hydrogen-like model; (+1/0) shallow, under 0.01 eV from the conduction-band bottom by a hydrogen-like model.", "At a charge of +2, it has 3 Ta at 2.09 to 2.32 Å and 1 N at 2.46 Å, where N had 3 Ta at 1.94 to 2.05 Å and 1 N at 2.61 Å.", "In DD-RSH-CAM some of the charge is in a band at a charge of +1, so that state is left out.", "The defect's own relaxation in DD-RSH-CAM gained 0.02 eV at +2.", "No run was made at a negative charge, since the search stops where PBEsol shows no level of the defect's own for more electrons, so such a state isn't ruled out.", "The levels on the other sites are only for information, and are from r²SCAN's energies in the first supercell, counted from HSE06's valence-band top. On N3 it costs 0.01 eV less in mid-gap, and has (+2/+1) shallow, about 0.014 eV from the conduction-band bottom by a hydrogen-like model; (+1/0) shallow, under 0.01 eV from the conduction-band bottom by a hydrogen-like model. On N1 it costs 0.28 eV more in mid-gap, and has (+2/+1) shallow, about 0.014 eV from the conduction-band bottom by a hydrogen-like model; (+1/0) shallow, under 0.01 eV from the conduction-band bottom by a hydrogen-like model.", "These further numbers aren't settled. A state at a charge of +1 isn't counted, since some of the charge is in a band. If it is counted, then by DD-RSH-CAM's own states, at +2 and +1, (+2/+1) lies 0.10 eV inside the conduction band. The energy of so spread an electron depends on the cell. At its one k-point, the perfect crystal's lowest empty level lies 0.45 eV above the conduction-band bottom, and the electron gains up to 0.19 eV by exchange with itself.", "The functionals r²SCAN, HSE06 and DD-RSH-CAM agree that this defect can turn positive (a donor level), and that it is stable at a charge of +2, +1 and 0. A level counts here however deep it is, and needn't dope the crystal. Further charges may be stable in each. Of the levels that can be compared, (+2/+1) differs most: r²SCAN, HSE06 and DD-RSH-CAM make it shallow by the same hydrogen-like model, and differ by 1% of the gap. These results aren't independent: each hybrid starts from r²SCAN's structures and spins and tries no other charge, and r²SCAN takes HSE06's band edges."]}, "run_times": {"this_property": ["Our DFT code, r²SCAN DFPT permittivity and Born charges with their ground state (16 atoms, 80 k-points, further k-points of its own for the field's response): 34 s on 16 vCPUs (Intel Xeon).", "Our DFT code, RPA@r²SCAN dielectric matrix at one q-point with its ground state (16 atoms, 3 k-points, 853 empty bands, 150 eV screening cutoff): 14 s on 16 vCPUs (AMD EPYC).", "Our DFT code, DD-RSH-CAM single point (16 atoms, 81 k-points): 90 s on 16 vCPUs (Intel Xeon).", "Our DFT code, DD-RSH-CAM's screened stand-in single point with band energies (16 atoms, 81 k-points, bands at 10 k-points): 2.2 min on 16 vCPUs (AMD EPYC).", "Our DFT code, r²SCAN single point (16 atoms, 48 k-points): 7 s on 4 vCPUs (AMD EPYC).", "Our DFT code, HSE06 single point with band energies (16 atoms, 81 k-points, bands at 10 k-points): 2.4 min on 16 vCPUs (AMD EPYC).", "Our DFT code, r²SCAN single point with band energies (16 atoms, 96 k-points, bands at 4 k-points): 10 s on 4 vCPUs (AMD EPYC).", "Our DFT code, r²SCAN DFPT Γ-point phonons, permittivity and Born charges with their ground state (16 atoms, 80 k-points, further k-points of its own for the field's response): 58 s on 16 vCPUs (Intel Xeon).", "pydefect, finite-size charge corrections, 24 runs: 2 to 3 s each on 4 vCPUs, summing to 52 s.", "Its runs, timed or not, include those on the perfect crystal, and the semilocal search for the defect's structures."]}}